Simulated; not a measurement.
{"material": "amorphous As₃₇Ag₅S₅₈", "nominal_atomic_percent": {"Ag": 5.0, "As": 37.0, "S": 58.0}, "how_its_cells_were_made": "The learned potential PET-MAD-S 1.6 cooled 6 melts of about 100 atoms (starting temperature 1100 to 1400 K) at 12 to 15 K/ps, under 1 GPa and with its pressure corrected to DFT's, to 45% of their starting temperature, and then to 300 K in a few ps. VASP, in r²SCAN+rVV10 without spin, then relaxed each glass's atoms and volume at 0 K. The melts were cooled under a load, which was chosen to bring six trial glasses near their measured densities. So fast a quench leaves more disorder than a real glass has, and the composition may really crystallise or unmix.", "cell": "Number 3 of 6. One cell's values scatter about the glass's.", "atoms_in_the_cell": {"Ag": 5, "As": 37, "S": 58}, "structure": {"method": "A learned potential's quench, last relaxed in r²SCAN+rVV10 by our DFT code.", "cubic_cell_side_angstrom": 13.576, "positions_angstrom": {"Ag": [[8.84, 1.34, 5.21], [6.63, 2.3, 8.54], [11.41, 6.71, 7.58], [7.08, 0.02, 11.97], [4.65, 12.0, 11.27]], "As": [[0.23, 6.89, 2.38], [6.33, 4.16, 0.5], [10.87, 11.91, 9.7], [10.53, 4.3, 9.94], [2.86, 0.21, 1.7], [6.29, 1.09, 2.49], [3.52, 4.26, 10.68], [13.3, 0.36, 5.9], [6.08, 4.09, 10.57], [2.62, 11.85, 5.02], [6.34, 3.8, 6.37], [1.37, 11.4, 13.06], [8.4, 6.22, 12.26], [3.16, 1.17, 10.02], [12.61, 5.39, 12.17], [6.93, 11.29, 8.98], [7.61, 11.44, 1.64], [4.73, 9.86, 13.57], [9.41, 9.14, 10.94], [4.46, 6.5, 6.07], [0.73, 8.7, 5.59], [4.76, 0.72, 6.34], [11.57, 3.91, 1.24], [11.61, 3.45, 6.91], [2.39, 3.68, 2.61], [1.87, 6.43, 8.8], [7.7, 6.52, 4.02], [4.87, 8.33, 3.06], [12.79, 9.05, 10.24], [6.84, 9.1, 6.38], [11.96, 12.81, 0.99], [9.92, 11.74, 4.51], [11.4, 1.9, 11.96], [0.71, 11.19, 7.83], [9.24, 2.23, 9.22], [2.04, 6.85, 0.59], [10.47, 8.62, 4.83]], "S": [[9.49, 5.48, 8.42], [9.02, 12.13, 8.4], [10.48, 1.48, 7.43], [4.57, 6.14, 3.78], [7.74, 11.83, 3.92], [7.13, 8.59, 3.35], [7.61, 13.57, 0.87], [3.28, 3.12, 8.74], [6.29, 6.23, 11.33], [10.48, 10.97, 11.76], [10.14, 2.46, 0.13], [12.51, 3.75, 8.96], [9.63, 0.77, 10.93], [2.89, 4.78, 0.7], [2.57, 9.95, 0.74], [7.6, 6.96, 6.3], [10.85, 10.16, 3.16], [11.4, 9.92, 8.64], [10.09, 0.16, 3.33], [12.39, 7.43, 5.28], [0.11, 13.37, 8.08], [2.89, 11.45, 7.23], [0.35, 11.9, 1.57], [7.37, 3.04, 2.17], [6.92, 0.54, 6.79], [3.31, 8.66, 10.94], [11.23, 7.64, 11.03], [11.23, 5.99, 0.29], [9.93, 6.81, 3.63], [2.71, 10.61, 10.61], [1.82, 0.41, 5.01], [13.36, 3.65, 13.47], [3.62, 7.87, 9.07], [8.21, 3.76, 5.37], [12.76, 0.23, 12.7], [1.28, 1.83, 1.75], [8.48, 8.39, 12.88], [0.55, 4.87, 3.31], [5.32, 0.67, 10.09], [5.35, 11.15, 1.84], [4.72, 12.66, 4.76], [12.04, 0.66, 2.86], [6.98, 9.01, 8.65], [13.52, 2.61, 5.98], [4.56, 8.77, 6.0], [7.98, 5.67, 0.86], [0.02, 7.8, 8.47], [0.81, 6.79, 12.25], [2.2, 6.08, 6.53], [13.35, 10.82, 5.72], [5.14, 7.79, 0.82], [2.84, 13.15, 13.02], [7.06, 11.12, 11.17], [2.86, 2.5, 11.88], [7.14, 3.02, 12.23], [4.86, 2.65, 5.06], [4.54, 1.7, 1.22], [1.5, 8.5, 3.47]]}}, "density": {"method": "The volume that VASP's r²SCAN+rVV10 gave after the learned potential's quench.", "known_error": "It was about 4% under the measured density in 32 chalcogenide glasses and films.", "g_per_cm3": 3.43}, "thermal_conductivity": {"method": "Calculated by the harmonic theory of Allen and Feldman, in r²SCAN+rVV10 without spin, by our plane-wave PAW DFT code. That relaxed the cell's atoms again at its volume, to 0.003 eV/Å, and found its force constants by perturbation theory, at 420 eV and Γ. They were interpolated to 4×4×4 wavevectors, with the long-ranged forces of the Born charges. A mode's diffusivity sums its couplings to the others by the heat flux, and we gave that sum's delta function a Gaussian's standard deviation of 0.55 meV, which is four spacings of the lower half of the modes. The modes have Bose–Einstein statistics, and the structure is frozen at every temperature. Anharmonicity, the long free paths of sound waves, any electrons' heat and a film's interfaces are left out.", "known_error": "It usually reads low, and it failed its check on changes. For about 35 chalcogenide glasses and films at room temperature, it gave a median of about 0.75 of the measured value, and 0.6 to 1.15 for eight in ten. Most bulk selenides read about 0.7, as did Ge₂Sb₂Te₅, the best-measured film, while one laboratory's films and two Te-rich glasses mostly read high. It followed the changes among bulk Ge–Ga–Se glasses, but among like tellurides it did worse than assuming none. Other temperatures are unchecked, and many such glasses soften or crystallise below 600 K.", "at_300_k_w_per_m_k": 0.208, "along_x_y_and_z_at_300_k_w_per_m_k": [0.214, 0.219, 0.192], "by_temperature_w_per_m_k": {"100 K": 0.168, "150 K": 0.188, "200 K": 0.199, "250 K": 0.205, "300 K": 0.208, "400 K": 0.212, "500 K": 0.214, "600 K": 0.215}}, "dielectric_response": {"method": "Perturbation theory in r²SCAN+rVV10 by our DFT code, on one shifted k-point, with the ions' part from the harmonic modes at Γ. One soft mode can dominate that part in a cell.", "known_error": "These weren't checked against measurements, and defect levels in a quenched cell's gap can inflate them. In 99 chalcogenide cells the electronic constant was a median 6% above that of a method in VASP, and the static one 9%. In this cell, the program warned that the k-points may be too few for this response.", "electronic_dielectric_constant": 7.38, "static_dielectric_constant": 12.0, "mean_born_charges_e": {"Ag": 0.94, "As": 2.06, "S": -1.4}}, "run_times": ["r²SCAN+rVV10 relaxation, perturbation theory with a field and Allen–Feldman sums in our DFT code (100 atoms): 2,133 s on 16 vCPUs (AMD EPYC)."]}